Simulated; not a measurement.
{"property": "migration barrier of a dopant or an impurity", "host": "ZnO", "host_structure": "wurtzite", "guest": "Sn", "defect": "interstitial Sn", "charge": 4, "unpaired_electrons": 0, "choice_of_charge": "A rough first look in r²SCAN tried the charges +4, +2 and 0, and set aside 0, for which it had no lowest form that held its carriers. This one was taken as the lowest of the rest over part of the gap. It needn't be the stable one at a given Fermi level.", "definition": "The highest point of the lowest path that was found on which the guest can travel without end in at least one direction, counted from the defect's lowest form (a form is a relaxed local minimum), at a fixed charge and spin. As for diffusion in equilibrium, the path needn't pass through that form, though a guest that starts there has to get out of it first. The guest may take a host atom's site while that atom stays beside it (within 3.3 Å for the lowest form, unless the path has a lower one, and about 4.7 Å on the way, or 0.3 Å more in the larger cell). It leaves out the energy to form the defect, and any trapping at others.", "method": "Plane-wave PAW DFT in our DFT code, on the host's r²SCAN lattice, with the supercell fixed and all atoms free. Forms were relaxed from many starts and joined by climbing-image elastic bands, in r²SCAN at 420 eV, in 96 sites with one mean-value k-point. The search then went on from its low forms and hops in 300 sites with one mean-value k-point. In all it took 150 relaxations and 119 bands in r²SCAN. r²SCAN's barrier is from single points on the deciding structures, at 520 eV with 2×2×2 k-points. HSE06's adds to each of those the change from r²SCAN to HSE06 in the 96-site cell, where both relaxed the forms and the bands. HSE06 had no search of its own. The barrier has no spin polarisation. Single points at 420 eV, with the searches' k-points, then tested the lowest form and the highest saddle against r²SCAN's triplet and, if that lay under 2.5 eV above, against a start with opposite spins. Warnings about magnetism can come from those. A charged cell has a uniform background, and no correction, which would nearly cancel in a barrier. There is no zero-point, thermal, spin–orbit or added dispersion term.", "known_errors": "Against measured barriers of interstitials, r²SCAN missed 13 in covalent semiconductors, mostly silicon, by 0.11 eV on average (at worst 0.75 too low); 5 of H, Li and He in TiO₂, SnO₂ and In₂O₃ by 0.42 eV on average (at worst 1.15 too low); and 10 loosely measured ones, most in nitrides, by 0.43 eV on average (at worst 1.15 too low). HSE06 did about as well. None was of a halogen or in HfO₂, ZrO₂ or Al₂O₃, and a measured barrier can include trapping or be along a harder direction. The search can miss a lower form or path. A second one, with other random starts and twice the effort, moved 3 of 97 barriers by over 0.1 eV. VASP, on the same structures, came within 0.02 eV of 18 r²SCAN barriers of closed-shell defects in hosts with a gap, on average, and 0.11 at worst.", "doubts": ["Some of these results are doubtful; see the notes after them."], "migration_barrier_eV": {"r2SCAN": 1.64, "HSE06": 1.74}, "r2SCAN_barrier_is_for_travel": "within the (0 0 1) plane", "directions": {"about": "These are r²SCAN's as relaxed, and those by extent count from form A. Directions and planes are in the conventional cell, and stand for their equivalents, which together may span more dimensions than one path does. All but the lowest had a lighter search, and so are upper bounds.", "r2SCAN_barriers_by_extent_of_travel_eV": {"within the (0 0 1) plane": 1.64, "in all three dimensions": 1.98}, "if_it_never_rests_on_a_host_site": {"r2SCAN_barrier_eV": 1.19, "from_a_form_whose_r2SCAN_energy_is_eV": 0.82, "which_is": "Sn between the sites. Nearest to the guest are 6 O at 2.06 to 2.13 Å."}}, "path": {"about": "Structures and energies here are r²SCAN's as relaxed, before the final single points, and energies count from form A. A letter stands for all of a form's copies by symmetry, and a hop may be taken either way. Up to five of the lowest forms are listed, with those on the path. Other atoms than those named may lie well off their sites.", "forms": {"A": {"r2SCAN_energy_eV": 0.0, "is": "Sn on a site of Zn, with a displaced Zn atom 4.8 Å from it. Nearest to the guest are 4 O at 1.96 to 1.98 Å."}, "B": {"r2SCAN_energy_eV": 0.38, "is": "Sn on a site of Zn, with a displaced Zn atom 3.2 Å from it. Nearest to the guest are 4 O at 1.96 to 1.99 Å."}, "C": {"r2SCAN_energy_eV": 0.5, "is": "Sn on a site of Zn, with a displaced Zn atom 2.9 Å from it. Nearest to the guest are 4 O at 1.95 to 2.00 Å."}, "D": {"r2SCAN_energy_eV": 0.68, "is": "Sn 0.4 Å from a site of Zn, with a displaced Zn atom 3.0 Å from it. Nearest to the guest are 5 O at 1.97 to 2.15 Å."}, "E": {"r2SCAN_energy_eV": 0.75, "is": "Sn 0.4 Å from a site of Zn, with a displaced Zn atom 2.8 Å from it. Nearest to the guest are 5 O at 1.96 to 2.13 Å."}, "F": {"r2SCAN_energy_eV": 0.82, "is": "Sn between the sites. Nearest to the guest are 6 O at 2.06 to 2.13 Å."}}, "hops": [{"hop": 1, "between": ["B", "A"], "largest_moves": "Zn by 1.9 Å, Zn by 1.5 Å and Zn by 1.0 Å", "r2SCAN_energies_along_it_eV": [0.38, 0.49, 0.57, 0.5, 0.3, 0.11, 0.0]}, {"hop": 2, "between": ["F", "A"], "largest_moves": "Zn by 3.1 Å, Sn by 2.1 Å, Zn by 1.8 Å, Zn by 1.1 Å and Zn by 1.1 Å", "r2SCAN_energies_along_it_eV": [0.82, 1.34, 1.64, 1.08, 0.56, 0.4, 0.0], "is_the_highest": true}], "a_sequence_of_hops_that_repeats": [1, 2, 2, 1], "at_the_highest_saddle": "Nearest to the guest are 4 O at 1.96 to 2.11 Å."}, "r2SCAN_as_relaxed_by_sites_in_the_supercell_eV": {"96": 1.32, "300": 1.64, "96, for the larger cell's form and saddle": 1.57}, "structures": {"about": "The cells are the host's r²SCAN ones. The atoms are those within 4.5 Å of the guest, in Å from it, as r²SCAN relaxed them. The saddle needn't lie beside the lowest form.", "space_group": "P6_3mc (186)", "conventional_cell_ang": [[3.235, 0.0, 0.0], [-1.618, 2.802, 0.0], [0.0, 0.0, 5.211]], "supercell_ang": [[0.0, 0.0, -15.634], [8.088, -14.008, 0.0], [-8.088, -14.008, 0.0]], "lowest_form": ["Sn 0.00 0.00 0.00", "O -1.61 0.94 -0.62", "O 0.10 -1.87 -0.61", "O 1.53 1.03 -0.70", "O 0.06 0.00 1.98", "O -0.01 -0.03 -3.16", "Zn -3.29 -0.04 0.04", "Zn 3.17 0.11 -0.94", "Zn -1.65 0.97 -2.71", "Zn -1.65 0.99 2.70", "Zn -1.63 -2.90 0.03", "Zn 0.04 -1.94 -2.70", "Zn -1.61 2.92 0.03", "Zn 0.03 -1.95 2.72", "Zn 1.75 0.98 2.70", "Zn 1.79 -2.86 0.07", "Zn 1.68 2.95 0.05", "Zn 1.55 1.03 -2.94", "O -3.15 -1.86 -0.62", "O -3.18 0.00 1.99", "O -1.56 -2.79 1.98", "O -1.56 2.79 1.98", "O 0.04 3.73 -0.62", "O 1.66 2.79 2.00", "O 1.65 -2.79 2.01", "O 3.38 -1.82 -0.57", "O 3.33 -0.04 2.18", "O 3.28 0.01 -3.03"], "highest_saddle": ["Sn 0.00 0.00 0.00", "O 0.99 0.42 1.64", "O -0.74 1.34 -1.25", "O 0.88 -1.44 -1.05", "O -1.78 0.31 1.09", "O -0.55 -2.25 1.27", "Zn -2.61 0.46 -0.76", "Zn -0.81 -2.64 -0.69", "Zn -0.69 1.58 2.28", "O -2.23 -1.41 -1.25", "Zn 1.06 -1.58 2.27", "O 2.53 1.26 -1.33", "Zn 2.19 -0.51 -2.18", "Zn -2.24 -1.45 2.01", "Zn -0.68 3.30 -0.62", "O -0.65 3.25 1.35", "Zn -0.62 1.36 -3.27", "Zn 2.67 1.43 2.07", "Zn 2.64 -2.54 -0.42", "O 2.62 -2.38 1.48", "O 1.06 0.38 -3.76", "Zn 2.53 3.17 -0.66", "Zn -2.34 -1.43 -3.26", "Zn 4.22 0.52 -0.55", "O 2.57 3.22 1.32", "O 3.98 -1.36 -1.32", "Zn 0.80 -1.55 -4.06", "O -0.65 1.40 4.15", "O 0.94 4.16 -1.26", "O 4.21 0.44 1.39", "O -2.27 0.45 -3.81"]}, "notes_on_the_results": {"doubts": ["r²SCAN's barrier changed by +0.32 eV from the smaller supercell to the larger, so it may not be converged in the cell's size.", "In r²SCAN another form that isn't compact lies up to 0.3 eV below the one that the barrier counts from. It isn't the zero here, so the barrier may be too low by that much, or the defect may break up before it travels."]}, "warnings_in_any_run_including_those_set_aside": {"cutoff_below_recommended": "The cutoff of 420 eV is below the recommended 500 eV.", "neb_end_point": "The last end point is at least 0.198 eV higher than another geometry on the same side of the energy maximum, so the barrier from this end point is underestimated.", "barrier_in_doubt": "The path is highest at an end point, so it has no barrier, to the accuracy of force_tolerance.", "lost_moment": "An atom or the cell lost its initial magnetic moment."}, "run_times": ["a first look at one charge, with several r²SCAN relaxations side by side, in our DFT code (97 atoms): 333 s on 16 vCPUs (AMD EPYC).", "a stretch of the search, which is many r²SCAN relaxations and elastic bands, in our DFT code, 8 runs (97 to 301 atoms): 446 to 7,170 s each on 16 vCPUs (AMD EPYC).", "r²SCAN single point, in our DFT code, 2 runs (97 atoms): 21 to 22 s each on 16 vCPUs (AMD EPYC).", "r²SCAN single point, at the higher cutoff and on the finer mesh, in our DFT code, 3 runs (301 atoms): 438 to 458 s each on 16 vCPUs (AMD EPYC).", "relaxations in r²SCAN and then in HSE06, in our DFT code (97 atoms): 91 s on 16 vCPUs (AMD EPYC).", "elastic bands in r²SCAN and then in HSE06, with their ends' relaxations, in our DFT code, 2 runs (97 atoms): 533 to 687 s each on 16 vCPUs (AMD EPYC).", "HSE06 single point, in our DFT code (97 atoms): 81 s on 16 vCPUs (AMD EPYC).", "r²SCAN single points that test a closed shell against spin-polarised states, in our DFT code (301 atoms): 1,004 s on 16 vCPUs (AMD EPYC).", "r²SCAN and HSE06 single points that test a closed shell against spin-polarised states, in our DFT code, 2 runs (97 atoms): 419 to 550 s each on 16 vCPUs (AMD EPYC)."]}